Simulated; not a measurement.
{"material": "amorphous Ca₆₈Ti₂₀Fe₁₂", "nominal_atomic_percent": {"Ca": 68.0, "Fe": 12.0, "Ti": 20.0}, "how_its_cells_were_made": "The learned potential PET-OMat-S 1.0 cooled 6 melts of about 100 atoms (starting temperature 1600 to 1700 K) at 18 to 19 K/ps, with its pressure corrected to DFT's, to 45% of their starting temperature, and then to 300 K in a few ps. VASP, in r²SCAN at one k-point, with collinear spin from a ferromagnetic start, then relaxed each glass's atoms and volume at 0 K. So fast a quench leaves more disorder than a real glass has, and the composition may really crystallise or unmix.", "caution": "Some of these results are doubtful; see the notes after them.", "cell": "Number 1 of 6. One cell's values scatter about the glass's.", "atoms_in_the_cell": {"Ca": 68, "Fe": 12, "Ti": 20}, "structure": {"method": "A learned potential's quench, relaxed in r²SCAN by VASP.", "cubic_cell_side_angstrom": 15.099, "positions_angstrom": {"Ca": [[13.18, 12.48, 15.05], [4.81, 12.19, 7.78], [3.46, 8.78, 2.92], [1.99, 14.65, 6.92], [7.7, 13.44, 2.76], [14.42, 0.74, 3.97], [10.61, 11.22, 12.04], [11.71, 7.23, 10.71], [3.93, 11.82, 0.66], [12.07, 10.72, 8.68], [0.74, 9.99, 0.77], [6.13, 2.53, 11.96], [10.37, 2.19, 3.19], [15.05, 3.59, 6.28], [0.32, 6.99, 3.79], [8.46, 2.23, 14.84], [5.86, 6.62, 14.23], [4.2, 12.22, 11.55], [0.81, 7.55, 9.67], [4.99, 5.51, 3.27], [0.53, 3.04, 14.69], [11.64, 4.4, 5.69], [13.1, 7.77, 0.55], [6.14, 8.2, 6.04], [1.31, 14.82, 0.74], [9.02, 4.66, 11.74], [9.63, 7.2, 7.67], [3.06, 5.09, 11.92], [6.83, 1.96, 3.24], [4.46, 3.07, 0.3], [8.08, 10.73, 8.35], [1.4, 12.29, 3.59], [7.52, 13.14, 11.28], [9.66, 7.76, 14.12], [7.98, 4.59, 5.5], [2.23, 3.03, 9.02], [7.62, 8.29, 11.03], [10.84, 7.23, 3.49], [11.31, 13.62, 3.42], [9.45, 10.46, 4.99], [5.25, 11.56, 4.42], [2.03, 3.3, 3.17], [4.5, 2.61, 6.02], [13.42, 7.36, 6.97], [2.69, 0.96, 12.41], [12.63, 0.99, 0.51], [0.97, 12.73, 12.93], [13.27, 10.11, 3.71], [13.79, 12.73, 6.17], [1.0, 11.55, 9.46], [13.52, 4.28, 2.41], [2.85, 8.99, 12.94], [6.99, 10.62, 14.06], [14.03, 9.74, 12.36], [9.59, 13.95, 14.44], [6.15, 4.99, 8.88], [11.53, 4.47, 14.47], [3.92, 14.99, 3.22], [5.75, 14.69, 14.41], [10.29, 10.58, 1.21], [2.85, 6.11, 6.61], [1.75, 9.76, 6.28], [2.03, 6.28, 0.48], [5.13, 0.5, 9.26], [7.17, 8.78, 2.29], [14.45, 5.78, 12.67], [8.43, 5.23, 1.65], [4.29, 8.76, 9.37]], "Fe": [[7.96, 2.68, 9.72], [7.65, 12.8, 5.93], [9.81, 13.05, 9.08], [9.75, 2.31, 6.45], [11.9, 5.09, 8.65], [8.82, 0.99, 12.1], [14.49, 2.33, 9.19], [10.21, 2.1, 10.51], [14.37, 13.76, 8.78], [13.3, 2.71, 12.92], [12.07, 14.28, 12.86], [8.14, 0.45, 9.93]], "Ti": [[7.57, 1.81, 7.47], [9.72, 3.8, 8.55], [10.47, 14.49, 10.98], [12.02, 13.99, 8.57], [10.14, 13.25, 6.64], [7.77, 14.0, 8.04], [12.18, 3.7, 10.85], [11.64, 0.76, 6.04], [8.88, 0.26, 5.47], [14.2, 4.69, 9.21], [12.24, 2.69, 8.23], [10.05, 0.74, 8.32], [11.27, 1.55, 12.75], [14.07, 0.69, 7.62], [14.98, 2.81, 11.35], [14.14, 0.39, 12.8], [0.39, 0.08, 10.11], [13.3, 13.34, 11.01], [6.21, 14.62, 5.77], [12.78, 0.91, 10.39]]}}, "density": {"method": "The volume that VASP's r²SCAN gave after the learned potential's quench.", "known_error": "Against 31 measured amorphous metals it was 3% high on average, and its root-mean-square error in a change was 9%.", "g_per_cm3": 2.1}, "notes_on_the_results": {"caution": ["Some or all of this alloy's cells have partly unmixed, into domains about as wide as a cell. So the values can depend on the cell's size, and needn't be a uniform glass's."]}}